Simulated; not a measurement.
{"formula": "BaSr2Ge3S9", "space_group": "P-1", "property": "spin–orbit splittings at the band edges", "method": {"name": "r²SCAN with spin–orbit coupling", "program": "dft", "known_error": "In our tests on 11 semiconductors with no atom heavier than tellurium, r²SCAN's split-off energies were typically 5% under the measured ones (in Carrier and Wei, arXiv:cond-mat/0403409), while its gaps are usually too narrow, and its spin splittings have had only one test against measurement (Sakano et al., arXiv:1205.3005)."}, "notes": ["The bands, and so the gap, were made self-consistent with spin–orbit coupling, with no atom moved.", "The crystal has an inversion, which with time reversal keeps every level twofold, so no band's spins are split.", "Coordinates of k are in the reciprocal axes of the conventional cell.", "The remaining notes are on the crystal's structure and ground state.", "The gap in r²SCAN+rVV10 is typically 20 to 30% too narrow, by our tests."], "structure": {"cell": {"a": 8.425, "b": 8.426, "c": 11.909, "alpha": 91, "beta": 109.08, "gamma": 103.39}, "sites": [["Ba", "2i", 0.1503, 0.0808, 0.3532], ["Sr", "2i", 0.2269, 0.5753, 0.6932], ["Sr", "2i", 0.2451, 0.2477, 1.001], ["Ge", "2i", 0.2528, 0.7697, 0.0379], ["Ge", "2i", 0.2954, 0.5602, 0.3154], ["Ge", "2i", 0.3603, 0.0896, 0.6967], ["S", "2i", 0.0657, 0.8734, 0.9091], ["S", "2i", 0.1083, 0.6463, 0.1562], ["S", "2i", 0.1492, 0.456, 0.4277], ["S", "2i", 0.1852, 0.8766, 0.5787], ["S", "2i", 0.2001, 0.2311, 0.7416], ["S", "2i", 0.3677, 0.6089, 0.9654], ["S", "2i", 0.4002, 0.371, 0.2615], ["S", "2i", 0.4539, 0.995, 0.1462], ["S", "2i", 0.4818, 0.7965, 0.4151]], "relaxed_in": "r²SCAN+rVV10", "starting_structure": "a guess, made by putting other elements into another crystal's structure, and relaxing or resizing it with learned potentials"}, "values": {"r²SCAN_gap_without_the_coupling_eV": 2.72, "r²SCAN_gap_with_the_coupling_eV": 2.72, "valence_top_at": "zone-boundary point k = (0, 0, 0.5)", "conduction_bottom_at": "near k = (−0.35, 0.35, 0.4)", "valence_spin_splitting_meV": 0, "valence_spin_splitting_coefficient_α_eV_Å": 0, "conduction_spin_splitting_meV": 0, "conduction_spin_splitting_coefficient_α_eV_Å": 0}, "ground_state": {"method": "r²SCAN+rVV10", "program": "dft", "energy_above_hull_meV_per_atom": 0, "magnetic_order": "none"}, "notes_on_the_results": {"notes": ["Without the coupling, neither edge is a threefold level that lies clear of the other bands, so no split-off energy is given."]}, "run_times": {"this_property": ["r²SCAN single point, 2 runs (30 atoms): 13 s (18 k-points) and 33 s (60 k-points) on 16 vCPUs (AMD EPYC).", "r²SCAN single point with band energies, 3 runs (30 atoms, 18 k-points): from 23 s (bands at 30 k-points) to 38 s (bands at 96 k-points) on 16 vCPUs (AMD EPYC), summing to 94 s.", "r²SCAN+SOC single point with band energies (30 atoms, 18 k-points, with a search for the band edges over many further k-points): 49 s on 16 vCPUs (AMD EPYC).", "Together these used 50 vCPU-minutes."]}}